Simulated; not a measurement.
{"formula": "VS4", "space_group": "C2/c", "property": "effective masses", "method": {"name": "r²SCAN+rVV10 without spin–orbit coupling or phonons, as the bare bands' conductivity masses, averaged over each edge's carriers at 300 K", "program": "The DFT code and BoltzTraP2 26.3.1", "known_error": "We have no test on magnets or on bands as narrow as its electrons', whose masses depend strongly on the functional, and whose real carriers often hop as small polarons."}, "notes": ["A carrier's mass is the harmonic mean over directions.", "The distance to the next band is the least at one k-point, among the states within 0.1 eV of the edge.", "The moments are held in their order, which a real crystal may have lost at 300 K. Another order, even of nearly the same energy, can halve or double a heavy mass.", "The remaining notes are on the crystal's structure and ground state.", "Without a U, the gap in r²SCAN+rVV10 of a compound with moments on an open d shell can be several times too narrow.", "r²SCAN+rVV10 can choose the wrong magnetic order, or give one to a crystal that really has none."], "caution": "Some of these results are doubtful; see the notes after them.", "values": {"electron_mass_mₑ": 4.8, "electron_masses_by_direction_mₑ": {"along c": 1.9, "along b": 14, "normal to the bc plane": 22}, "electron_density_of_states_mass_mₑ": 7.6, "effective_density_of_conduction_states_at_300_K_per_cm3": 5.3e+20, "distance_to_the_next_conduction_band_of_its_spin_eV": 0.0, "hole_mass_mₑ": 2.4, "hole_masses_by_direction_mₑ": {"at 28° from the normal to the bc plane": 1.2, "at 28° from c": 2.5, "along b": 37}, "hole_density_of_states_mass_mₑ": 3.9, "effective_density_of_valence_states_at_300_K_per_cm3": 2e+20, "distance_to_the_next_valence_band_of_its_spin_eV": 0.0}, "structure": {"cell": {"a": 12.808, "b": 10.344, "c": 6.792, "beta": 110.87}, "sites": [["V", "8f", 0.1259, 0.2486, 0.3759], ["S", "8f", 0.0168, 0.3464, 0.0278], ["S", "8f", 0.0317, 0.1509, 0.0422], ["S", "8f", 0.2225, 0.2021, 0.7443], ["S", "8f", 0.247, 0.0687, 0.5467]], "relaxed_in": "r²SCAN+rVV10", "starting_structure": "a measured one from the Crystallography Open Database"}, "ground_state": {"method": "r²SCAN+rVV10", "program": "dft", "energy_above_hull_meV_per_atom": 0, "magnetic_order": "antiferromagnetic"}, "notes_on_the_results": {"notes": ["HSE06 puts a band edge in another valley, so the masses may differ from these.", "The gap of these bands, 1.37 eV, is well under HSE06's, 2.47, but HSE06 can overstate the gaps of such compounds, so either may be the nearer.", "The magnetic cell is twice as large as the crystal's primitive cell. That folds the bands, so the next band can be the same one, brought from another wavevector."]}, "run_times": {"this_property": ["r²SCAN+rVV10 single point with band energies, 7 runs (40 atoms, 54 k-points, spin-polarised): from 57 s (bands at 1 k-point) to 6.5 min (bands at 320 k-points) on 16 vCPUs (AMD EPYC), summing to 27 min.", "BoltzTraP2, band interpolation and Boltzmann transport (40 atoms, 28 bands, 512 irreducible k-points): 18 s on 4 vCPUs (AMD EPYC).", "Together these used 7.3 vCPU-hours."]}}